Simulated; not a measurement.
{"material": "amorphous SiO₂/largely crystalline HfO₂ with an oxide layer of 75% Gd and 25% Be", "family": "dipole layers between amorphous silica and largely crystalline hafnia", "design": {"dopant": "Be", "codopant": "Gd", "share": 75}, "added_cations_1e14_per_cm2": {"Be": 1.81, "Gd": 5.44}, "method": "Learned potentials made this structure. NEP89 quenched the two films, and PET-MAD relaxed them, and then, with every mass set to 25 u, melted the middle of the stack at 5000 K, held it at 3200 K for 4.5 ps, cooled it to 1400 K in 9 ps and then to 100 K, and relaxed it. r²SCAN in VASP at 420 eV (PAW, Γ point, dipole correction) then relaxed it for up to 12 steps, towards 0.12 eV/Å. Atoms tagged 0 stayed where the potentials put them, and those tagged 2 moved as one body. A threshold shift is the vacuum step of a blank, which is the same stack with a layer of HfO₂, less this stack's. The learned potential is poor for open 4f shells, so it melted Y in place of Gd, and only the DFT relaxation tells the two apart. There Gd is trivalent, with its 4f electrons held in the core, so their levels are left out of the gap. Our DFT code has no PAW file of Eu, Gd or Yb with 4f in the core, so VASP calculated these cells. The undoped ones are our DFT code's.", "check_against_measurements": "This method missed its check: for six elements, differences between mean shifts were 0.32 V off, where 0.25 was allowed and predicting no change gives 0.44. That supports a large change's direction, and not its size. The other quantities are unchecked. No measured shift was compared for Be. Measured with Gd alone, in other stacks: about −0.35 V from a cap of unknown dose, though +0.11 V without the gate's silicon overlayer (Caraveo-Frescas et al., Applied Physics Letters, 2012).", "limits": "There is no silicon channel, gate metal or fixed charge, and the layer was put at the interface by hand. The potentials have no explicit long-range electrostatics. PET-MAD's energies favour large dipoles more than r²SCAN's do, so it probably exaggerates differences between layers. The slab's free faces can set its gap. The melt's height is fixed by an assumed volume for each oxide, which the added thickness mostly repeats.", "note": "This is one small glass. Its step scatters from glass to glass by 0.6 to 1.2 V, depending on the layer, so only the mean of many is a prediction. A state's shares are of its weight inside VASP's PAW spheres, and another division would give other shares.", "zero_of_the_shifts": "The blank only adds HfO₂ to HfO₂, which should shift nothing, yet its vacuum step lies 0.26 ± 0.05 V from that of the stack with no layer, for an unknown cause. So the zero of these shifts is unsure by about that much, and those from the blank were mostly more negative than the measured ones.", "threshold_shift_of_all_cells_V": {"mean": -0.339, "standard_error": 0.062, "cells": 125, "mean_from_the_stack_with_no_layer": -0.072}, "r2SCAN": {"vacuum_step_hafnia_less_silica_eV": -0.084, "slab_gap_eV": 3.73, "highest_filled_state_shares": {"O": 0.93, "Si": 0.0, "Hf": 0.07, "Gd": 0.0, "Be": 0.0}, "lowest_empty_state_shares": {"O": 0.56, "Si": 0.32, "Hf": 0.01, "Gd": 0.11, "Be": 0.0}, "threshold_shift_V": -1.56, "largest_force_left_eV_per_angstrom": 0.084, "dopants": {"Be": {"effective_coordination_number": 3.43, "oxygen_bond_angstrom": 1.62, "share_of_its_oxygens_on_Si": 0.43, "share_of_its_oxygens_on_Hf": 0.71}, "Gd": {"effective_coordination_number": 4.68, "oxygen_bond_angstrom": 2.261, "share_of_its_oxygens_on_Si": 0.54, "share_of_its_oxygens_on_Hf": 0.46}}, "Si_O_Si_bridges": 39, "oxygens_on_one_Si": 17, "O_O_bonds": 0}, "structure_from_the_learned_potentials": {"cell_angstrom": [10.5, 10.5, 29.0], "elements": "O O O O O O Si Si Si O O O Si O Si Si Si Si O O O O O Si O O O Si O O Si O O O Si O O O Si O O Si O O O O O Si Si O Si O O O O O Si O O Si O Si O Si Si Si O O Si O O O O Hf Hf O Hf Hf O O Hf O O O Hf O O O O O O O Hf O Hf O O O O O Hf Hf O O O Hf Hf Hf O Hf O Hf O O O Hf O Hf O O O O O Hf O O O O O Hf O O Hf O Hf O O O Hf O O Hf Hf O O O O O O Gd O O Gd Gd Gd O Be O O Be O Gd Gd", "tags": "1100110000001101000110000111010110110110110000010000101110000101010101111222211212222121212221212122212221121111211212122121111222121111111122121111111111111111111", "positions_angstrom": [[9.858, 6.49, 12.866], [0.759, 6.248, 15.127], [2.245, 6.961, 6.072], [9.739, 0.756, 5.286], [10.496, 3.306, 10.735], [7.428, 10.012, 9.888], [4.377, 3.445, 6.854], [8.325, 4.834, 6.634], [2.793, 5.748, 7.001], [3.972, 4.904, 6.221], [1.731, 2.239, 8.924], [9.006, 8.667, 5.613], [4.127, 8.582, 14.229], [2.685, 8.882, 14.84], [6.05, 4.673, 8.862], [8.055, 9.749, 11.366], [5.438, 9.182, 6.69], [8.047, 7.608, 6.411], [8.058, 1.578, 7.056], [1.315, 1.243, 11.299], [3.338, 6.593, 11.049], [2.16, 9.079, 7.823], [0.265, 2.458, 6.862], [9.608, 6.411, 8.645], [4.755, 3.789, 8.414], [6.727, 4.018, 10.199], [9.449, 4.313, 14.471], [0.519, 10.335, 11.324], [3.973, 8.956, 6.015], [7.512, 2.998, 12.648], [6.451, 1.424, 6.934], [5.281, 4.46, 12.537], [2.59, 3.591, 15.385], [10.213, 9.863, 7.493], [8.797, 6.617, 11.673], [2.684, 3.568, 11.048], [1.187, 9.284, 5.415], [5.582, 6.141, 9.46], [5.337, 0.141, 12.299], [9.506, 5.06, 7.747], [9.34, 6.158, 10.212], [0.036, 5.463, 13.954], [5.422, 9.258, 8.333], [1.712, 4.614, 7.472], [3.032, 2.526, 6.74], [6.487, 8.022, 6.284], [5.645, 2.652, 6.222], [4.042, 6.421, 9.706], [9.346, 2.083, 6.196], [3.34, 6.514, 8.313], [2.411, 8.58, 6.287], [6.914, 4.845, 7.481], [4.353, 7.018, 13.852], [8.411, 7.38, 8.019], [0.613, 9.489, 9.951], [9.394, 0.18, 11.563], [1.464, 2.698, 10.475], [0.404, 7.352, 8.416], [8.251, 6.157, 5.697], [1.647, 2.975, 7.495], [6.047, 0.08, 6.13], [9.208, 8.272, 16.312], [5.942, 1.275, 8.467], [6.709, 4.24, 11.855], [10.173, 9.781, 5.872], [5.94, 10.424, 9.369], [8.738, 3.546, 5.712], [5.029, 0.155, 10.684], [0.667, 8.96, 8.437], [7.545, 5.659, 12.126], [1.015, 9.558, 12.614], [5.246, 1.527, 13.103], [2.02, 0.729, 16.104], [2.025, 4.413, 22.182], [9.022, 4.407, 22.188], [0.274, 0.272, 21.89], [0.279, 6.997, 23.283], [7.112, 8.494, 19.427], [9.389, 1.824, 19.561], [7.276, 5.522, 21.903], [9.363, 0.562, 18.018], [7.276, 0.273, 21.897], [5.528, 5.853, 23.714], [0.258, 2.994, 21.699], [3.775, 1.744, 23.283], [4.302, 3.91, 17.713], [2.023, 0.604, 23.7], [3.803, 1.3, 19.31], [5.522, 3.041, 23.668], [1.732, 7.072, 19.139], [2.034, 8.297, 23.646], [3.792, 8.246, 21.695], [0.27, 1.745, 23.282], [9.032, 4.241, 20.067], [3.783, 6.999, 23.282], [7.275, 1.23, 18.156], [9.029, 8.294, 23.66], [4.59, 0.977, 16.807], [2.029, 5.857, 23.706], [2.017, 3.043, 23.649], [5.529, 9.658, 22.178], [0.292, 3.359, 19.373], [9.025, 0.599, 23.708], [3.778, 0.273, 21.888], [5.533, 8.295, 23.658], [7.546, 2.917, 19.565], [5.766, 5.437, 18.099], [5.528, 4.408, 22.191], [4.413, 6.248, 19.315], [3.626, 7.977, 19.618], [0.458, 1.576, 14.277], [1.087, 2.518, 16.093], [5.52, 0.598, 23.706], [7.145, 6.665, 18.965], [1.528, 2.119, 18.206], [7.273, 1.745, 23.29], [5.659, 3.876, 20.004], [9.024, 9.658, 22.181], [7.368, 4.034, 17.965], [9.032, 5.851, 23.712], [3.783, 2.994, 21.702], [10.239, 8.995, 15.29], [3.78, 5.521, 21.898], [0.403, 8.531, 19.43], [5.38, 9.142, 20.142], [3.58, 8.878, 17.779], [8.413, 9.625, 16.901], [9.016, 3.042, 23.666], [7.271, 2.992, 21.705], [2.027, 9.663, 22.175], [9.606, 1.922, 16.637], [0.275, 5.519, 21.897], [3.769, 3.194, 19.516], [2.118, 9.508, 20.042], [2.746, 0.282, 17.987], [8.983, 9.366, 19.834], [0.619, 10.06, 18.136], [8.35, 8.175, 11.571], [1.132, 10.076, 14.534], [6.841, 1.783, 15.16], [0.273, 8.244, 21.697], [7.281, 6.999, 23.29], [6.362, 0.193, 16.611], [7.282, 8.243, 21.7], [0.286, 4.268, 17.525], [2.029, 4.14, 20.051], [10.077, 7.62, 17.599], [8.178, 7.246, 15.65], [5.296, 8.984, 15.371], [8.115, 3.489, 16.008], [5.176, 6.782, 16.742], [4.383, 9.513, 12.914], [9.964, 2.8, 12.71], [1.25, 6.129, 17.15], [6.267, 6.541, 14.855], [6.942, 10.218, 12.454], [6.613, 2.033, 13.59], [6.132, 9.064, 17.739], [1.032, 4.514, 13.095], [4.944, 8.342, 16.928], [6.194, 4.529, 15.616], [4.598, 2.964, 15.768], [3.149, 4.983, 12.579]]}, "structure_after_r2SCAN": {"cell_angstrom": [10.5, 10.5, 29.0], "elements": "O O O O O O Si Si Si O O O Si O Si Si Si Si O O O O O Si O O O Si O O Si O O O Si O O O Si O O Si O O O O O Si Si O Si O O O O O Si O O Si O Si O Si Si Si O O Si O O O O Hf Hf O Hf Hf O O Hf O O O Hf O O O O O O O Hf O Hf O O O O O Hf Hf O O O Hf Hf Hf O Hf O Hf O O O Hf O Hf O O O O O Hf O O O O O Hf O O Hf O Hf O O O Hf O O Hf Hf O O O O O O Gd O O Gd Gd Gd O Be O O Be O Gd Gd", "tags": "1100110000001101000110000111010110110110110000010000101110000101010101111222211212222121212221212122212221121111211212122121111222121111111122121111111111111111111", "positions_angstrom": [[9.865, 6.481, 12.813], [0.857, 6.107, 14.976], [2.245, 6.961, 6.072], [9.739, 0.756, 5.286], [10.511, 3.366, 10.626], [7.405, 9.994, 9.895], [4.377, 3.445, 6.854], [8.325, 4.834, 6.634], [2.793, 5.748, 7.001], [3.972, 4.904, 6.221], [1.731, 2.239, 8.924], [9.006, 8.667, 5.613], [4.15, 8.37, 14.024], [2.71, 8.706, 14.617], [6.05, 4.673, 8.862], [8.026, 9.743, 11.377], [5.438, 9.182, 6.69], [8.047, 7.608, 6.411], [8.058, 1.578, 7.056], [1.245, 1.288, 11.284], [3.278, 6.554, 11.049], [2.16, 9.079, 7.823], [0.265, 2.458, 6.862], [9.608, 6.411, 8.645], [4.755, 3.789, 8.414], [6.735, 3.982, 10.17], [9.403, 4.241, 14.311], [0.523, 10.341, 11.303], [3.973, 8.956, 6.015], [7.485, 2.826, 12.525], [6.451, 1.424, 6.934], [5.324, 4.392, 12.561], [2.581, 3.511, 15.217], [10.213, 9.863, 7.493], [8.76, 6.604, 11.675], [2.733, 3.562, 11.009], [1.187, 9.284, 5.415], [5.557, 6.121, 9.478], [5.247, 0.084, 12.237], [9.506, 5.06, 7.747], [9.294, 6.2, 10.2], [0.013, 5.377, 13.849], [5.422, 9.258, 8.333], [1.712, 4.614, 7.472], [3.032, 2.526, 6.74], [6.487, 8.022, 6.284], [5.645, 2.652, 6.222], [4.01, 6.404, 9.722], [9.346, 2.083, 6.196], [3.34, 6.514, 8.313], [2.411, 8.58, 6.287], [6.914, 4.845, 7.481], [4.327, 6.802, 13.659], [8.411, 7.38, 8.019], [0.588, 9.52, 9.922], [9.387, 0.13, 11.573], [1.481, 2.741, 10.45], [0.404, 7.352, 8.416], [8.251, 6.157, 5.697], [1.647, 2.975, 7.495], [6.047, 0.08, 6.13], [9.337, 7.881, 16.147], [5.942, 1.275, 8.467], [6.719, 4.13, 11.829], [10.173, 9.781, 5.872], [5.929, 10.425, 9.356], [8.738, 3.546, 5.712], [4.986, 0.188, 10.632], [0.667, 8.96, 8.437], [7.561, 5.562, 12.117], [1.082, 9.505, 12.514], [5.129, 1.425, 13.118], [2.188, 0.548, 15.852], [2.186, 4.05, 21.828], [9.183, 4.044, 21.834], [0.434, -0.092, 21.536], [0.44, 6.633, 22.929], [7.297, 8.187, 19.007], [9.504, 1.468, 19.31], [7.437, 5.159, 21.549], [9.478, 0.163, 17.834], [7.437, -0.09, 21.543], [5.689, 5.49, 23.36], [0.419, 2.63, 21.345], [3.936, 1.38, 22.929], [4.372, 3.564, 17.405], [2.184, 0.24, 23.346], [3.975, 0.938, 18.996], [5.683, 2.678, 23.313], [1.925, 6.727, 18.869], [2.194, 7.933, 23.292], [3.953, 7.882, 21.34], [0.431, 1.382, 22.928], [9.174, 3.888, 19.733], [3.944, 6.635, 22.928], [7.393, 0.888, 17.886], [9.19, 7.931, 23.306], [4.698, 0.674, 16.508], [2.19, 5.494, 23.352], [2.178, 2.68, 23.295], [5.69, 9.295, 21.824], [0.422, 2.986, 19.141], [9.186, 0.235, 23.354], [3.939, -0.09, 21.534], [5.694, 7.932, 23.304], [7.667, 2.567, 19.266], [5.86, 5.087, 17.737], [5.689, 4.044, 21.837], [4.503, 5.889, 18.931], [3.812, 7.646, 19.29], [0.505, 1.421, 14.14], [1.163, 2.281, 15.954], [5.681, 0.235, 23.352], [7.22, 6.368, 18.556], [1.672, 1.774, 18.0], [7.434, 1.381, 22.936], [5.786, 3.527, 19.668], [9.185, 9.294, 21.827], [7.481, 3.715, 17.704], [9.192, 5.488, 23.358], [3.944, 2.631, 21.348], [10.222, 8.833, 15.152], [3.941, 5.157, 21.544], [0.575, 8.151, 19.102], [5.57, 8.768, 19.799], [3.654, 8.547, 17.447], [8.489, 9.089, 16.966], [9.177, 2.678, 23.312], [7.432, 2.628, 21.351], [2.188, 9.299, 21.82], [9.754, 1.544, 16.464], [0.436, 5.156, 21.543], [3.901, 2.829, 19.202], [2.288, 9.168, 19.691], [2.864, -0.059, 17.729], [9.178, 9.042, 19.555], [0.76, 9.722, 17.818], [8.223, 8.153, 11.632], [1.153, 9.905, 14.45], [7.012, 1.376, 14.913], [0.434, 7.881, 21.343], [7.442, 6.635, 22.935], [6.431, -0.127, 16.366], [7.443, 7.88, 21.346], [0.445, 3.897, 17.257], [2.175, 3.805, 19.724], [10.286, 7.208, 17.347], [8.289, 6.926, 15.391], [5.37, 8.733, 15.087], [8.205, 3.108, 15.79], [5.224, 6.466, 16.408], [4.427, 9.301, 12.701], [9.956, 2.686, 12.59], [1.665, 5.66, 16.898], [6.359, 6.19, 14.532], [6.917, 10.363, 12.419], [6.698, 1.674, 13.395], [6.153, 8.742, 17.423], [0.963, 4.416, 12.951], [5.007, 8.023, 16.616], [6.244, 4.199, 15.439], [4.606, 2.629, 15.396], [3.115, 4.952, 12.661]]}, "run_times": ["melt and quench of 2 cells with the learned potential PET-MAD, 64 runs (163 atoms): 2,070 to 7,181 s each on 4 vCPUs (AMD EPYC, Intel Xeon).", "r²SCAN relaxation in VASP, 127 runs (163 atoms): 736 to 7,932 s each on 16 vCPUs (AMD EPYC, Intel Xeon).", "HSE06 single point in VASP, 4 runs (163 atoms): 1,262 to 3,246 s each on 16 vCPUs (AMD EPYC)."]}